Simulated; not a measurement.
{"molecule": "PH2Me", "what": "The cross section and rate for the ionisation of methylphosphine by electrons, with its polarisability, in the gas", "formula": "CH5P", "ligands": {"Me": "methyl"}, "about": "Each species is calculated as one molecule in vacuum, in its lowest form found. Molecules are chosen to fill series, and some have never been made.", "series": ["The ions of MH2Me, in the gas", "The ions of PH2X, in the gas", "The ions of PHₙMe, in the gas", "The ions of PH₃₋ₙMeₙ, in the gas"], "method": {"structure": "The lowest form found of the neutral, a singlet, from starts that the learned potential OrbMol-v2 proposed. It was relaxed in ωB97X-D3(BJ), in PySCF.", "cross_section": "The binary-encounter-Bethe (BEB) model of Kim and Rudd (Phys. Rev. A 50, 3954), a formula with no fitted constant, on the binding and kinetic energies of Hartree–Fock orbitals from PySCF 2.15.1. Those are in def2-TZVP. The level with the largest share (96%) of the orbital that ωB97X-D3(BJ)'s ion lacks is moved to ωB97M-V's vertical ionisation energy, as is any that lies above that, and the others keep Hartree–Fock's energies, which are often too deep. The rates depend strongly on those levels, so they're rougher than the peak. It's the total over all the ions that a collision gives, but leaves out excitation followed by autoionisation. Orbitals of like energies are listed together. Atoms beyond Ne have that basis uncontracted, and SBKJC core potentials, after Huo and Kim (Chem. Phys. Lett. 319, 576). Ionisation from those cores is left out.", "on_G₀W₀'s_levels": "The same sum, on ωB97X-D3(BJ)'s orbitals in that basis, with their binding energies from PySCF's G₀W₀ (density-fitted, by analytic continuation), and with no level moved. Each estimates a band of the photoelectron spectrum, without spin–orbit coupling, though beyond about 20 eV a real band often breaks up into satellites. Levels that DFT puts deeper than 40 eV only keep DFT's energies, and are marked so. A level's make-up is Löwdin's, in the free atoms' orbitals.", "dipole_and_polarisability": "ωB97M-V without its VV10 term, in PySCF, with all electrons in x2c-TZVPPall and diffuse functions. The polarisability is the electronic part alone, from the dipole in small static fields."}, "checks_against_measurements": ["On 13 measured peak cross sections of main-group molecules (etchants, CO2 and halides of Si, Ga, Ge and Sn), BEB on Hartree–Fock's levels is off by a mean of 1.54 Å² (20.6%), and it misses the limits that were set beforehand (20% in values, 50% in their differences, and 85% of those with the right sign). Its mean signed error is -9.8%, and its largest is 3.71 Å². Its differences between related molecules are 38% off, and 10 of the 11 that are clearly not zero have the right sign. On those 13, BEB on G₀W₀'s levels is off by 22.7%, and misses the limits too. On 7 more (alcohols, oxides of nitrogen and C2H2), which are too few to judge, the two are off by 12.5% and 20.6%, or 16.1% and 19.5% with a rough value for SiMe4.", "The rates, and the cross sections away from the peak, aren't checked.", "On 240 measured photoelectron bands up to 20 eV, of 50 small closed-shell molecules with no metal (matched in order), G₀W₀ is off by a mean of 0.24 eV (1.6%) and at most 1.0 eV, which passes the limit of 3% that was set beforehand. On 58 measured first bands of closed shells, many with heavy atoms, G₀W₀ is off by a mean of 0.15 eV (1.3%) and at most 0.5 eV, which passes the limit of 3% that was set beforehand. Radicals' aren't checked.", "On 16 measured polarisabilities (of hydrides, halides, three metallocenes and OsO4), ωB97M-V is off by a mean of 0.31 Å³ (3.6%), which passes the limit of 6% that was set beforehand, as do its trends. It had no case like this one, so this counts as unchecked."], "vertical_ionisation_energy_eV": {"ωB97M-V": 9.66, "PBE0-D3(BJ)": 9.53, "r²SCAN-D4": 9.46, "B2GP-PLYP-D3(BJ)": 9.57, "CCSD(T)": 9.7}, "Hartree–Fock_orbitals_[binding_eV,kinetic_eV,electrons]": [[9.8, 16.6, 2, "moved to the ionisation energy"], [13.2, 24.4, 2], [13.5, 20.1, 2], [15.8, 23.5, 4], [21.6, 16.6, 2], [26.7, 27.8, 2], [305.5, 435.9, 2]], "BEB_cross_section_Å²": {"10 eV": 0.0686, "12 eV": 0.482, "15 eV": 1.29, "20 eV": 3.05, "30 eV": 5.45, "50 eV": 7.18, "70 eV": 7.37, "100 eV": 6.96, "200 eV": 5.27, "500 eV": 2.98, "1000 eV": 1.78}, "its_peak": {"eV": 65, "Å²": 7.38}, "BEB_rate_coefficient_for_Maxwellian_electrons_m³_per_s": {"kT = 2 eV": {"value": 2.4e-16, "with_the_methods'_highest_and_lowest_ionisation_energies": [2.3e-16, 2.7e-16]}, "kT = 3 eV": {"value": 1.8e-15, "with_the_methods'_highest_and_lowest_ionisation_energies": [1.8e-15, 1.9e-15]}, "kT = 5 eV": {"value": 1.1e-14, "with_the_methods'_highest_and_lowest_ionisation_energies": [1.1e-14, 1.2e-14]}, "kT = 10 eV": {"value": 5.5e-14, "with_the_methods'_highest_and_lowest_ionisation_energies": [5.5e-14, 5.7e-14]}}, "on_G₀W₀'s_levels": {"G₀W₀_levels_[binding_eV,kinetic_eV,electrons,make-up]": [[9.8, 17.1, 2, "71% P 3p"], [12.7, 24.9, 2, "43% C 2p, 30% P 3p"], [13.0, 20.8, 2, "55% H 1s, 30% P 3p"], [15.0, 23.4, 4, "51% C 2p, 34% H 1s"], [19.6, 18.0, 2, "37% P 3s, 35% H 1s"], [23.5, 27.2, 2, "43% C 2s, 33% H 1s"], [279.6, 435.5, 2, "99% C 1s", "DFT's"]], "BEB_cross_section_Å²": {"10 eV": 0.0453, "12 eV": 0.442, "15 eV": 1.35, "20 eV": 3.29, "30 eV": 5.91, "50 eV": 7.69, "70 eV": 7.86, "100 eV": 7.39, "200 eV": 5.58, "500 eV": 3.14, "1000 eV": 1.87}, "its_peak": {"eV": 64, "Å²": 7.88}, "BEB_rate_coefficient_for_Maxwellian_electrons_m³_per_s": {"kT = 2 eV": 2.4e-16, "kT = 3 eV": 1.9e-15, "kT = 5 eV": 1.2e-14, "kT = 10 eV": 6e-14}, "agreement": "Its first level, at 9.76 eV, is 1% above ωB97M-V's vertical ionisation energy. Its peak is 7% above that on Hartree–Fock's levels, and its rate at kT = 3 eV is 4% above theirs."}, "in_ωB97M-V": {"dipole_moment_D": 1.11, "mean_polarisability_Å³": 6.34}, "atoms_in_ωB97X-D3(BJ)_Å": "P 0.000 0.000 0.000; H -0.869 -1.118 -0.022; H -0.847 0.786 -0.819; C -0.515 0.692 1.637; H -0.102 0.063 2.429; H -1.596 0.756 1.761; H -0.083 1.688 1.748", "run_times": ["ωB97X-D3(BJ) relaxations of a neutral species, with its vibrations, and its single points in four functionals and with spin–orbit coupling, and its ions at that structure, its Hartree–Fock orbitals and its dipole in small fields, in PySCF (7 atoms): 91 s on 4 vCPUs (AMD EPYC).", "ωB97X-D3(BJ) single points of a neutral and its cation, with the neutral's Hartree–Fock orbitals and G0W0 levels, in PySCF (7 atoms): 16 s on 4 vCPUs (AMD EPYC)."]}